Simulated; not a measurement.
{"formula": "Mg30CoNbO32", "space_group": "P4/mmm", "property": "band gap", "method": {"name": "HSE06, without phonons or spin–orbit coupling", "program": "dft", "known_error": "In our tests on 44 magnetic insulators of 3d metals, HSE06 missed the measured gap, mostly an edge of absorption, by 0.7 eV on average, and was usually too wide."}, "notes": ["Whether the gap is direct is left open, since the calculated cell is nearly 32 copies of a smaller one, whose bands it folds together.", "An atomic sphere holds only a third to three quarters of a 4d or 5d ion's spin.", "The remaining notes are on the crystal's structure and ground state.", "r²SCAN+U can choose the wrong magnetic order, or give one to a crystal that really has none."], "caution": "Some of these results are doubtful; see the notes after them.", "structure": {"cell": {"a": 8.445, "c": 8.468}, "sites": [["Mg", "1a", 0, 0, 0], ["Mg", "1c", 0.5, 0.5, 0], ["Mg", "2e", 0, 0.5, 0.5], ["Mg", "2f", 0, 0.5, 0], ["Mg", "4j", 0.2485, 0.2485, 0], ["Mg", "4k", 0.2413, 0.2413, 0.5], ["Mg", "8s", 0.2469, 0, 0.2514], ["Mg", "8t", 0.2463, 0.5, 0.246], ["Co", "1b", 0, 0, 0.5], ["Nb", "1d", 0.5, 0.5, 0.5], ["O", "2g", 0, 0, 0.2381], ["O", "2h", 0.5, 0.5, 0.2408], ["O", "4i", 0, 0.5, 0.2485], ["O", "4l", 0.2518, 0, 0], ["O", "4m", 0.2629, 0, 0.5], ["O", "4n", 0.2497, 0.5, 0], ["O", "4o", 0.2496, 0.5, 0.5], ["O", "8r", 0.2505, 0.2505, 0.2511]], "relaxed_in": "r²SCAN+U (U = 2.3 eV on Co)", "starting_structure": "a calculated one from the Materials Project"}, "values": {"band_gap_eV": 1.69, "gap_type": null, "least_direct_gap_eV": null, "sizes_of_the_largest_moments_within_atomic_spheres_μB": {"Co": 1.87, "Nb": 0.97}}, "ground_state": {"method": "r²SCAN+U", "program": "dft", "energy_above_hull_meV_per_atom": 69, "band_gap_eV": 0.86, "magnetic_order": "ferrimagnetic"}, "notes_on_the_results": {"notes": ["HSE06 can hold up moments and open a false gap in a compound of a 4d or 5d metal that is really a metal, as many ruthenates and molybdates are.", "The remaining notes are on the crystal's structure and ground state.", "The lowest calculated mixture of competing phases rests on the fitted energy of Co, with which that metal's compounds are usually off by 0.1 eV for each of its atoms, and seldom by over 0.3. Alloys and other metal-rich compounds of Co are left out in r²SCAN+U, and one of them might lower the mixture."]}, "run_times": {"this_property": ["HSE06 single point with band energies (64 atoms, 8 k-points, bands at 3 k-points, spin-polarised): 82 s on 32 vCPUs (Intel Xeon)."]}}